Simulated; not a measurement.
{"formula": "C28H22Ag2Cl2O8", "space_group": "P-1", "property": "band gap under pressure", "method": {"name": "r²SCAN+rVV10, from cells of slightly less and more volume with the shape and atoms relaxed, at 0 K", "program": "dft", "known_error": "In our tests of r²SCAN on nine mostly stiff crystals without moments, the gap's dE/d ln V was on average 1.0 eV from the measured one and its dE/dP 7 meV per GPa, though a soft crystal's error per GPa can be many times that."}, "notes": ["Its molecules, chains or layers are only weakly bound to one another, so the modulus, and any slope per GPa, is rough.", "The remaining notes are on the crystal's structure and ground state.", "r²SCAN+rVV10 puts Cu's and Ag's filled d levels too high, so such a compound's gap is typically 0.6 to 1.1 eV too narrow, and can close."], "caution": "Some of these results are doubtful; see the notes after them.", "structure": {"cell": {"a": 7.929, "b": 8.729, "c": 10.233, "alpha": 108.53, "beta": 94.05, "gamma": 110.65}, "sites": [["Ag", "2i", 0.0858, 0.2518, 0.1389], ["H", "2i", 0.1018, 0.248, 0.5115], ["H", "2i", 0.0919, 0.5327, 0.7595], ["H", "2i", 0.1591, 0.4792, 0.407], ["H", "2i", 0.208, 0.9876, 0.5464], ["H", "2i", 0.2435, 0.5427, 0.0491], ["H", "2i", 0.3497, 0.3015, 0.9766], ["H", "2i", 0.3394, 0.7546, 0.296], ["H", "2i", 0.3596, 0.5269, 0.5984], ["H", "2i", 0.3528, 0.0643, 0.9604], ["H", "2i", 0.4582, 1.0012, 0.7159], ["H", "2i", 0.4521, 0.277, 0.5298], ["C", "2i", 0.0275, 0.3675, 0.3743], ["C", "2i", 0.0062, 0.7589, 0.5637], ["C", "2i", 0.1143, 0.6391, 0.7206], ["C", "2i", 0.1808, 0.8909, 0.5959], ["C", "2i", 0.2903, 0.7751, 0.7551], ["C", "2i", 0.3212, 0.8991, 0.6911], ["C", "2i", 0.3251, 0.5238, 0.1276], ["C", "2i", 0.382, 0.3837, 0.0872], ["C", "2i", 0.3846, 0.647, 0.2658], ["C", "2i", 0.4465, 0.5128, 0.6763], ["C", "2i", 0.4429, 0.7848, 0.854], ["C", "2i", 0.4722, 0.0717, 0.0248], ["C", "2i", 0.4999, 0.3717, 0.6374], ["C", "2i", 0.4973, 0.3618, 0.186], ["O", "2i", -0.0289, 0.9566, 0.1244], ["O", "2i", 0.0682, 0.2391, 0.7536], ["O", "2i", 0.1243, 0.7633, 0.0792], ["O", "2i", 0.2187, 1.0032, 0.2984], ["Cl", "2i", 0.0635, 0.8705, 0.1901]], "relaxed_in": "r²SCAN+rVV10", "starting_structure": "a measured one from the Crystallography Open Database"}, "values": {"gap_slope_with_pressure_meV_per_GPa": -47.2, "gap_slope_with_log_volume_eV": 0.75, "least_direct_gap_slope_with_log_volume_eV": 0.76, "hydrostatic_bulk_modulus_GPa": 15.9}, "ground_state": {"method": "r²SCAN+rVV10", "program": "dft", "energy_above_hull_meV_per_atom": 490, "band_gap_eV": 2.04, "magnetic_order": "none"}, "notes_on_the_results": {"notes": ["With 2% less and more volume (steps of 0.02 in ln V), and the shape and atoms relaxed, the pressure changes by +0.35 and −0.29 GPa, which is a bulk modulus of 15.9 GPa. Each 1% of volume changes a by 0.40%, b by 0.16% and c by 0.26%, and the angles too.", "The r²SCAN+rVV10 gap changes by −16 meV when squeezed and by +14 meV when stretched, so dE/d ln V is 0.75 eV and dE/dP is −47.2 meV per GPa.", "The gap stays direct, so the least direct gap has nearly the same slope.", "A slope of under 1 eV in the volume is within the method's error, so even its sign is unsure.", "The remaining notes are on the crystal's structure and ground state.", "Its volume ends 6% smaller than in the measured structure from which it began. The calculation leaves out thermal and zero-point expansion."]}, "run_times": {"this_property": ["r²SCAN+rVV10 relaxation in a fixed cell, 11 runs (62 atoms, 72 k-points): from 57 s (6 steps) to 3.2 min (9 steps) on 16 vCPUs, summing to 20 min.", "r²SCAN+rVV10 single point with band energies, 3 runs (62 atoms, 18 k-points, bands at 66 k-points): 20 to 53 s each on 16 vCPUs, summing to 1.9 min.", "Together these used 5.9 vCPU-hours."]}}